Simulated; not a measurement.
{"formula": "YAl2", "space_group": "P6_3/mmc", "property": "orbital make-up of the electronic states", "method": {"name": "r²SCAN, with Löwdin's projections of the states", "program": "our DFT code", "known_error": "In our tests on 61 crystals, our DFT code and VASP agreed within 0.05 eV on a centre and 1 point on a share nine times in ten, but another choice of orbitals often changes a share by 10 to 60% of itself, and typically moves a centre by 0.1 eV, or by 0.3 for an early metal's d and 0.7 for a metal's p."}, "notes": ["Our DFT code projects the states on free atoms' orbitals, made orthogonal by Löwdin's method, and our own script averages over energy, so counts and shares are approximate.", "A shell's centre is the mean energy of the middle 80% of its filled states, over all its element's atoms, and its marks are the means around their 10% and 90% points. Its count includes its share of the bonds, so a formally empty shell has one too.", "Energies are from the Fermi level, and states are counted down to −17 eV. A shell may have gaps between its marks, so its centre is a mean and needn't be a level. Weight in a distant band can pull a mark far out, and the centre too.", "Densities of states are of both spins, and are converged to about 5%, except beside narrow peaks and in dips. Those at the Fermi level are averaged over about 0.1 eV, so beside a steep edge they take in its tail.", "The rest of the states lies in shells that aren't named, such as most elements' outer s, or in no orbital, as between the atoms. Most metals' empty p shells aren't projected on, so their neighbours' counts and shares take in part of that weight.", "The d shell of Y is wide enough to take in part of the neighbours' states, so its weight in the filled states and at the Fermi level can be too high."], "structure": {"cell": {"a": 5.556, "c": 18.123}, "sites": [["Y", "4e", 0, 0, 0.0912], ["Y", "4f", "1/3", "2/3", 0.155], ["Al", "4f", "1/3", "2/3", 0.6269], ["Al", "6g", 0.5, 0, 0], ["Al", "6h", 0.838, 0.676, 0.25]], "relaxed_in": "r²SCAN", "starting_structure": "a calculated one from the Alexandria database"}, "values": {"filled_shells": {"Y 4d": {"electrons_per_atom": 2.2, "centre_eV": -1.87, "lower_mark_eV": -5.3, "upper_mark_eV": -0.3}, "Al 3p": {"electrons_per_atom": 2.2, "centre_eV": -3.11, "lower_mark_eV": -7.0, "upper_mark_eV": -0.7}}, "states_at_the_fermi_level_per_eV_per_atom": 0.49, "mean_states_per_eV_per_atom_in_ranges_from_the_fermi_level": {"−1.5 to 0 eV": 0.51, "−0.3 to 0 eV": 0.53, "0 to 0.3 eV": 0.41, "0 to 1.5 eV": 0.47}, "shares_at_the_fermi_level_percent": {"Y 4d": 58, "Al 3p": 31, "the rest": 11}, "states_at_the_fermi_level_per_eV_per_atom_of_its_element": {"Y 4d": 0.84, "Al 3p": 0.22}}, "ground_state": {"method": "r²SCAN", "program": "our DFT code", "energy_above_hull_meV_per_atom": 8, "magnetic_order": "none"}, "notes_on_the_results": {"notes": ["Within 1.5 eV of the Fermi level the density of states, per eV and atom and averaged over about 0.1 eV, is highest (0.73) at the upper end of that range. Within 1.5 eV of the Fermi level it is lowest (0.31) at +0.30 eV.", "The remaining notes are on the crystal's structure and ground state.", "The crystal lies 8 meV per atom above another structure of this formula, one from the Materials Project in space group Fd-3m."]}, "run_times": {"this_property": ["Our DFT code, r²SCAN single point with density of states (24 atoms, 192 k-points, 784-point k-mesh for the density of states): 19 s on 16 vCPUs (AMD EPYC)."]}}